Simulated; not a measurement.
{"formula": "ZnS", "space_group": "P6_3mc", "property": "the elastic constants, and the bulk, shear and Young's moduli", "method": {"name": "small strains, starting from the crystal as relaxed in r²SCAN+D4", "program": "our DFT code", "run_in": "r²SCAN+D4", "as_run": ["Our DFT code strained the relaxed crystal, in r²SCAN+D4."], "in_general": "The cell is strained slightly along each independent direction, its atoms are relaxed, and the elastic constants are read from the stresses, in the ground state's own method and magnetic order. The moduli are Hill's means for a dense polycrystal at 0 K. They say how a perfect crystal gives at first, and nothing of when it yields or breaks. Our DFT code, VASP or ABINIT gives the forces and stresses, and our own scripts fit the constants to them. Outside our DFT code they also relax the atoms, and they correct VASP's stress for its cutoff."}, "notes": ["Our DFT code strained the relaxed crystal, in r²SCAN+D4."], "values": {"bulk_modulus_in_GPa": 80, "shear_modulus_in_GPa": 35, "Young's_modulus_in_GPa": 92}, "structure": {"cell": {"a": 3.792, "c": 6.222}, "sites": [["Zn", "2b", "1/3", "2/3", 0], ["S", "2b", "1/3", "2/3", 0.3742]], "relaxed_in": "r²SCAN+D4", "starting_structure": "a measured one from the Crystallography Open Database"}, "notes_on_the_results": {"notes": ["Elastic constants in GPa (atoms relaxed under strains of about 1%, x along a and y in the plane of a and b): C₁₁ = 130, C₁₂ = 61.1, C₁₃ = 46.7, C₃₃ = 155, C₄₄ = 29.6.", "A polycrystal, by Hill's mean: bulk modulus 80.4 GPa, shear modulus 35.3 GPa, Young's modulus 92.4 GPa, Poisson's ratio 0.31.", "A scan of these strained cells with the program dftd4 found no sharp step in D4."]}, "run_times": {"this_calculation": ["Our DFT code, r²SCAN+D4 relaxation in a fixed cell for the elastic constants, 5 runs (4 atoms, 320 k-points): from 3 s (1 step) to 57 s (3 steps) on 4 vCPUs, summing to 2.5 min.", "dftd4, D4 dispersion coefficients under strain (4 atoms): 1 s on 4 vCPUs (AMD EPYC).", "Together these used 10 vCPU-minutes."]}}